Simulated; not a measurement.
{"formula": "C10H8N8Pt", "space_group": "C2/c", "property": "relaxed structure and formation energy", "method": {"name": "r²SCAN+rVV10", "program": "dft", "known_error": "On molecular and organic crystals with hydrogen in our tests, none with a Hubbard U, it put 14 formation energies 0.1 eV per atom below their measured enthalpies, and made volumes 5% too small, on average. Its competing phases and elements may have used any of our builds. Put on one zero, their energies agreed within 0.13 meV per atom in nine of ten, but about one magnetic run in fifty ended in another state."}, "notes": ["The values with spin–orbit coupling rest on a further run, with no atom moved. All the others leave it out.", "The hull is built from a list of measured and predicted phases of these elements, in the same method. Most of those were relaxed by a learned potential and then loosely by DFT, which in a few left the potential's cell as it was.", "In our tests the cohesive energies of 22 transition metals missed by 0.4 eV per atom on average, and a compound carries its elements' errors in proportion.", "The formation energy leaves out zero-point energy, which matters with so much hydrogen.", "The cohesive energy is relative to free atoms, and not to free molecules.", "An organic compound can lie far above the hull and still keep, since its bonds change only over high barriers.", "The groups are judged by their atoms' distances, and leave out bonds to metals.", "A label such as C1 counts that element's sites, in the structure's order.", "The formation energy is relative to fcc Pt, graphite, N₂ molecules and H₂ molecules.", "Our list of phases has no other structure of this formula, so none was compared.", "r²SCAN makes azides too stable beside N₂. In our tests without dispersion, 11 metal azides all came out below their measured formation enthalpies (Gray and Waddington, 1956, Proc. R. Soc. Lond. A 235, 106), by 0.5 to 1.1 eV for each N₃ group. So an azide can seem stable though the real one would release energy by giving off N₂.", "In a crystal of molecules, the gap in r²SCAN+rVV10 was typically 35 to 45% narrower than by G₀W₀ in our tests."], "values": {"formation_energy_eV_per_atom": 0.146, "energy_above_hull_meV_per_atom": 316, "cohesive_energy_eV_per_atom": 5.05, "band_gap_eV": 2.05, "gap_is_direct": false, "least_direct_gap_eV": 2.07, "density_g_per_cm3": 2.54, "volume_Å3_per_atom": 10.55, "magnetic_order": "none", "formation_energy_with_spin_orbit_eV_per_atom": 0.147, "band_gap_with_spin_orbit_eV": 1.98, "least_direct_gap_with_spin_orbit_eV": 2.0, "covalent_groups_of_non_metals_per_formula_unit": {"C10H8N2": 1, "N3": 2}, "dimensions_of_bonding": 0, "is_polar": false, "nearest_neighbours_Å": {"C–H": 1.08, "N–N": 1.15, "C–N": 1.34, "Pt–N": 2.0}, "neighbours": {"Pt": "4 N (2 at 2.00 and 2 at 2.02 Å) [PtN₄ square, angles 80 to 94°]", "C1": "1 N at 1.36 Å and 2 C at 1.39 and 1.46 Å", "C2, C3 and C5": "1 H at 1.08 Å and 2 C at 1.38 to 1.39 Å (C–C–C 119°)", "C4": "1 H at 1.08 Å, 1 N at 1.34 Å and 1 C at 1.38 Å (N–C–C 121°)", "N1": "1 N at 1.15 Å", "N2": "2 N at 1.15 and 1.20 Å (176° apart)", "N3": "2 C at 1.34 and 1.36 Å (120° apart) and 1 Pt at 2.00 Å", "N4": "1 N at 1.20 Å and 1 Pt at 2.02 Å (N–N–Pt 120°)", "H1, H2, H3 and H4": "1 C at 1.08 Å"}, "lowest_mixture_of_other_formulas": [{"formula": "C3H6N6", "space_group": "P2_1/c", "share_of_atoms": 0.741, "formation_energy_eV_per_atom": -0.23}, {"formula": "C", "share_of_atoms": 0.222}, {"formula": "Pt", "share_of_atoms": 0.037}], "energy_above_that_mixture_meV_per_atom": 316}, "structure": {"cell": {"a": 10.869, "b": 15.267, "c": 6.897, "beta": 95.57}, "sites": [["Pt", "4e", 0, 0.1063, 0.25], ["C", "8f", 0.0645, 0.0747, 0.7903], ["C", "8f", 0.1371, 0.1491, 0.8239], ["C", "8f", 0.1941, 0.4431, 0.0561], ["C", "8f", 0.2303, 0.0152, 0.4051], ["C", "8f", 0.241, 0.36, 0.0986], ["N", "8f", 0.0633, 0.3284, 0.4972], ["N", "8f", 0.0888, 0.2645, 0.422], ["N", "8f", 0.1126, 0.0064, 0.3294], ["N", "8f", 0.1239, 0.1991, 0.3464], ["H", "8f", 0.0987, 0.2134, 0.7891], ["H", "8f", 0.0995, 0.4521, -0.0047], ["H", "8f", 0.1828, 0.3028, 0.074], ["H", "8f", 0.2377, 0.4184, 0.5683]], "relaxed_in": "r²SCAN+rVV10", "before_relaxation": {"source": "a measured one from the Crystallography Open Database", "space_group": "C2/c", "cell": {"a": 10.935, "b": 15.333, "c": 7.045, "beta": 94.72}, "sites": [["Pt", "4e", 0, 0.1084, 0.25], ["C", "8f", 0.0644, 0.0721, 0.7898], ["C", "8f", 0.1354, 0.1463, 0.8229], ["C", "8f", 0.1971, 0.4449, 0.0625], ["C", "8f", 0.2291, 0.017, 0.3999], ["C", "8f", 0.2435, 0.3628, 0.1026], ["N", "8f", 0.0632, 0.3276, 0.4958], ["N", "8f", 0.0886, 0.2646, 0.4201], ["N", "8f", 0.1118, 0.0083, 0.3273], ["N", "8f", 0.1236, 0.2011, 0.3437], ["H", "8f", 0.1001, 0.2055, 0.7935], ["H", "8f", 0.1107, 0.4522, 0.0065], ["H", "8f", 0.1906, 0.3101, 0.0782], ["H", "8f", 0.2367, 0.4234, 0.5731]]}}, "measured": ["Measured at 150 K: a = 10.935 Å, b = 15.333 Å, c = 7.045 Å and β = 94.72° (Mackay et al., Dalton Transactions, 2009; COD 7000848). The relaxed volume is 3.2% smaller. In the measured cell, the relaxed fractional coordinates put every atom but H within 0.06 Å of its measured place, and every H within 0.15 Å. A measured place of H is often rough, above all where it was found with X-rays, which hardly see H and put it too near the atom that it is bonded to."], "notes_on_the_results": {"notes": ["DFT reaches this structure both by itself and after a learned potential has taken the relaxation's first steps. No distortion of lower symmetry was looked for, except any that an order of spins or orbitals brings, so the crystal may be unstable against one.", "The strongest bonds, judged by their lengths, form separate PtC₁₀N₈H₈ groups, and the shortest contact between those is N–H at 2.35 Å. Between atoms other than H it is C–N at 3.25 Å.", "No moments survive from a start with parallel spins.", "The band gap is indirect, from the zone-boundary point k = (0, 1, 0.5) to a point near k = (0.08, 0, 0.28). The least direct gap lies at a point near k = (0.58, 0, 0.36). Here k is in the reciprocal axes of the conventional cell."]}, "run_times": {"relaxation_and_ground_state": ["The learned potential PET-MAD, first guess at the structure, which DFT may not use (54 atoms): 38 s on 4 vCPUs (AMD EPYC).", "r²SCAN+rVV10 single point, 3 runs (54 atoms): from 4 s (12 k-points) to 20 s (24 k-points, spin-polarised) on 16 vCPUs, summing to 33 s.", "r²SCAN+rVV10 relaxation, 4 runs (54 atoms): from 12 s (12 k-points, 9 steps) to 26 s (16 k-points, 16 steps) on 16 vCPUs, summing to 80 s.", "r²SCAN+rVV10 single point with band energies, 2 runs (54 atoms, 24 k-points): 8 s (bands at 35 k-points) and 13 s (bands at 52 k-points) on 16 vCPUs (AMD EPYC).", "r²SCAN+rVV10+SOC single point with band energies (54 atoms, 12 k-points, bands at 13 k-points): 13 s on 16 vCPUs (AMD EPYC).", "Together these used 42 vCPU-minutes."]}}